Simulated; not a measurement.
{"formula": "CaYRh2", "space_group": "P4/mmm", "property": "relaxed structure and formation energy", "method": {"name": "r²SCAN", "program": "dft", "known_error": "On alloys and other crystals with few anions or none in our tests, it missed measured formation enthalpies by 0.05 eV per atom and volumes by 1.5% on average. Its competing phases and elements may have used one too. Put on one zero, their energies agreed within 0.13 meV per atom in nine of ten, but about one magnetic run in fifty ended in another state."}, "notes": ["A learned potential took the relaxation's first steps, and DFT finished it. No distortion of lower symmetry was looked for, except any that an order of spins or orbitals brings, so the crystal may be unstable against one.", "The hull is built from a list of measured and predicted phases of these elements, in the same method. Most of those were relaxed by a learned potential and then loosely by DFT, which in a few left the potential's cell as it was.", "In our tests the cohesive energies of 22 transition metals missed by 0.4 eV per atom on average, and a compound carries its elements' errors in proportion.", "The states at the Fermi level are averaged over about 0.1 eV.", "The formation energy is relative to fcc Ca, hcp Y (ferromagnetic in r²SCAN, unlike the real metal; the moments lower that metal by about 40 meV per Y atom) and fcc Rh."], "caution": "Some of these results are doubtful; see the notes after them.", "structure": {"cell": {"a": 3.403, "c": 6.859}, "sites": [["Ca", "1a", 0, 0, 0], ["Y", "1b", 0, 0, 0.5], ["Rh", "2h", 0.5, 0.5, 0.2653]], "relaxed_in": "r²SCAN", "before_relaxation": {"source": "a calculated one from the Alexandria database", "space_group": "P4/mmm", "cell": {"a": 3.428, "c": 6.904}, "sites": [["Ca", "1a", 0, 0, 0], ["Y", "1b", 0, 0, 0.5], ["Rh", "2h", 0.5, 0.5, 0.2643]]}}, "values": {"formation_energy_eV_per_atom": -0.627, "energy_above_hull_meV_per_atom": 18, "cohesive_energy_eV_per_atom": 4.9, "band_gap_eV": 0.0, "states_at_fermi_level_per_eV_per_atom": 0.35, "unenhanced_sommerfeld_coefficient_mJ_per_K2_per_mol_of_atoms": 0.83, "density_g_per_cm3": 7.0, "volume_Å3_per_atom": 19.86, "magnetic_order": "none", "dimensions_of_bonding": 3, "is_polar": false, "nearest_neighbours_Å": {"Y–Rh": 2.9, "Ca–Rh": 3.02}, "neighbours": {"Ca": "8 Rh at 3.02 Å, 4 Ca at 3.40 Å and 2 Y at 3.43 Å", "Y": "8 Rh at 2.90 Å, 4 Y at 3.40 Å and 2 Ca at 3.43 Å", "Rh": "4 Y at 2.90 Å, 4 Ca at 3.02 Å and 5 Rh (1 at 3.22 and 4 at 3.40 Å)"}, "lowest_mixture_of_other_formulas": [{"formula": "CaY5Rh6", "space_group": "Immm", "share_of_atoms": 0.484, "formation_energy_eV_per_atom": -0.801, "structure_is_from": "Alexandria"}, {"formula": "CaYRh4", "space_group": "F-43m", "share_of_atoms": 0.29, "formation_energy_eV_per_atom": -0.627, "structure_is_from": "Alexandria"}, {"formula": "Ca5Rh2", "space_group": "C2/c", "share_of_atoms": 0.226, "formation_energy_eV_per_atom": -0.333, "structure_is_from": "Alexandria"}], "energy_above_that_mixture_meV_per_atom": 18}, "notes_on_the_results": {"notes": ["Learned potentials relaxed some other structures of this formula and put them higher, and DFT didn't calculate them, so one may still be lower. The nearest is in space group Fm-3m, and is estimated to lie about 15 meV per atom higher.", "The relaxed crystal is itself among the listed phases, one from Alexandria.", "No lower state came from starting with parallel spins."]}, "run_times": {"relaxation_and_ground_state": ["The learned potential PET-MAD, first guess at the structure, which DFT may not use (4 atoms): 9 s on 4 vCPUs (AMD EPYC).", "r²SCAN single point, 4 runs (4 atoms): from 6 s (384 k-points, light settings) to 9 s (384 k-points, spin-polarised, light settings) on 4 vCPUs (AMD EPYC), summing to 31 s.", "r²SCAN relaxation (4 atoms, 486 k-points, 5 steps): 12 s on 4 vCPUs (AMD EPYC).", "r²SCAN relaxation (4 atoms, 2,700 k-points, 5 steps): 12 s on 16 vCPUs (AMD EPYC).", "r²SCAN single point with band energies (4 atoms, 512 k-points, bands at 256 k-points): 13 s on 4 vCPUs (AMD EPYC).", "Together these used 7.5 vCPU-minutes."]}}